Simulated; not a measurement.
{"formula": "CoAsS", "space_group": "Pca2_1", "property": "second-order optical susceptibility", "method": {"name": "r²SCAN perturbation theory to third order, for the electrons at low frequency with the ions held", "program": "The DFT code, with our own scripts for the figures over directions", "known_error": "In our tests on CdTe, ZnGeP₂, GaAs and ZnO, whose gaps in r²SCAN are under 1.5 eV, the largest entries were 1.2, 1.2, 1.35 and 3.2 times those measured with infrared light (ZnO's by Zu et al., arXiv:2304.14532), and a smaller entry was far rougher."}, "notes": ["The response has local fields but no excitons, and keeps r²SCAN's own gap, which is about 1.3 eV on its k-mesh, though a mesh can miss the band edges.", "d is half of χ⁽²⁾, in Voigt's notation with x, y and z along a, b and c. Symmetry, and Kleinman's at low frequency, gives the entries that aren't listed, and all change sign in the inverted crystal.", "A powder's d is Kurtz and Perry's root mean square over orientations, which ignores phase matching. The largest d is a size, without its sign.", "The remaining notes are on the crystal's structure and ground state.", "A real form can lie above another if it is made at high pressure or temperature. DFT can also misrank two forms, as r²SCAN puts rutile above anatase, and hcp Co above bcc.", "The gap in r²SCAN is typically 20 to 30% too narrow, by our tests."], "caution": "The crystal's structure or ground state is in some doubt; see the notes after the results.", "values": {"powder_d_pm_per_V": 29.5, "largest_d_with_pump_and_harmonic_polarised_alike_pm_per_V": 55.9, "light_polarised_for_that_d": "along c", "d_pm_per_V": {"d33": -55.9, "d32": -19.7, "d31": -0.73}, "refractive_indices_for_light_polarised": {"along a": 4.312, "along b": 4.291, "along c": 4.314}, "miller_ratio_pm_per_V": 0.005}, "structure": {"cell": {"a": 5.561, "b": 5.567, "c": 5.556}, "sites": [["Co", "4a", 0.0051, 0.2408, 0], ["As", "4a", 0.1198, 0.6305, 0.1178], ["S", "4a", 0.1175, 0.1307, 0.3808]], "relaxed_in": "r²SCAN", "starting_structure": "a measured one from the Crystallography Open Database"}, "ground_state": {"method": "r²SCAN", "program": "dft", "energy_above_hull_meV_per_atom": 6, "magnetic_order": "none"}, "notes_on_the_results": {"notes": ["Miller's ratio is the powder's d over the cube of the mean linear susceptibility. The run bounds its own numerical error at 0.84 pm/V in an entry of d.", "The remaining notes are on the crystal's structure and ground state.", "The crystal lies 6 meV per atom above another structure of this formula, one from the Materials Project in space group Pmn2_1."]}, "run_times": {"this_property": ["r²SCAN DFPT Raman tensors and χ⁽²⁾ with their ground state (12 atoms, 4×4×4 k-mesh, 7×7×7 k-mesh for the density and further k-points of its own for the field's response): 2.5 min on 16 vCPUs (AMD EPYC)."]}}